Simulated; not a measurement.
{"formula": "Na2NiPtO4", "space_group": "P2/m", "property": "effective masses", "method": {"name": "r²SCAN+U without spin–orbit coupling or phonons, as the bare bands' conductivity masses, averaged over each edge's carriers at 300 K", "program": "The DFT code and BoltzTraP2 26.3.1", "known_error": "We have no test on magnets, whose masses depend strongly on the functional and the U."}, "notes": ["A carrier's mass is the harmonic mean over directions.", "The distance to the next band is the least at one k-point, among the states within 0.1 eV of the edge.", "Spin–orbit coupling on its heavy atoms can change the masses markedly.", "The moments are held in their order, which a real crystal may have lost at 300 K. Another order, even of nearly the same energy, can halve or double a heavy mass.", "Values are capped at 50 mₑ. A heavier mass is only rough, and the interpolation's noise can make it far too light.", "These masses can depend strongly on the U, and with the same U two codes differed by a quarter in one of our tests. Real carriers in such a crystal may hop as small polarons, which are left out.", "The remaining notes are on the crystal's structure and ground state.", "In our tests on oxides of divalent Mn or Ni, the gap in r²SCAN with a U was mostly too narrow, by up to 1.8 eV.", "r²SCAN+U can choose the wrong magnetic order, or give one to a crystal that really has none."], "caution": "Some of these results are doubtful; see the notes after them.", "values": {"electron_mass_mₑ": 1.1, "electron_masses_by_direction_mₑ": {"along b": 0.78, "at 15° from the normal to the bc plane": 1.2, "at 15° from c": 1.9}, "electron_density_of_states_mass_mₑ": 3.1, "effective_density_of_conduction_states_at_300_K_per_cm3": 1.4e+20, "distance_to_the_next_conduction_band_of_its_spin_eV": 0.17, "hole_mass_mₑ": 2.4, "hole_masses_by_direction_mₑ": {"along b": 0.86, "along a": 11, "normal to the ab plane": "over 50"}, "hole_density_of_states_mass_mₑ": 5.7, "effective_density_of_valence_states_at_300_K_per_cm3": 3.4e+20, "distance_to_the_next_valence_band_of_its_spin_eV": 0.4}, "structure": {"cell": {"a": 5.363, "b": 3.091, "c": 5.487, "beta": 109.02}, "sites": [["Na", "1a", 0, 0, 0], ["Na", "1e", 0.5, 0.5, 0], ["Ni", "1f", 0, 0.5, 0.5], ["Pt", "1g", 0.5, 0, 0.5], ["O", "2m", 0.2407, 0, 0.7043], ["O", "2n", 0.2776, 0.5, 0.2999]], "relaxed_in": "r²SCAN+U (U = 2.4 eV on Ni)", "starting_structure": "a calculated one from the Alexandria database"}, "ground_state": {"method": "r²SCAN+U", "program": "dft", "energy_above_hull_meV_per_atom": 0, "magnetic_order": "antiferromagnetic"}, "notes_on_the_results": {"notes": ["Holes: 0.86 mₑ along b, 11.4 along a and 430 normal to the ab plane, with a harmonic mean of 2.40. Their density-of-states mass, with all bands and valleys, is 5.73 mₑ. At the edge's own wavevector, the next band of its spin lies 0.68 eV lower. Among the states within 0.1 eV of the edge, that vertical distance falls to about 0.40 eV.", "The gap of these bands, 1.40 eV, is well under HSE06's, 2.55, but HSE06 can overstate the gaps of such compounds, so either may be the nearer.", "The magnetic cell is twice as large as the crystal's primitive cell. That folds the bands, so the next band can be the same one, brought from another wavevector."]}, "run_times": {"this_property": ["r²SCAN+U single point with band energies, 6 runs (16 atoms, 216 k-points, spin-polarised): from 22 s (bands at 90 k-points) to 69 s (bands at 279 k-points) on 16 vCPUs (Intel Xeon), summing to 4.0 min.", "BoltzTraP2, band interpolation and Boltzmann transport (16 atoms, 8 bands, 578 irreducible k-points): 7 s on 4 vCPUs (AMD EPYC).", "Together these used 64 vCPU-minutes."]}}